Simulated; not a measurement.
{"formula": "Mg2Ru2Sn", "space_group": "P4/mbm", "property": "orbital make-up of the electronic states", "method": {"name": "r²SCAN, with Löwdin's projections of the states", "program": "our DFT code", "known_error": "In our tests on 61 crystals, our DFT code and VASP agreed within 0.05 eV on a centre and 1 point on a share nine times in ten, but another choice of orbitals often changes a share by 10 to 60% of itself, and typically moves a centre by 0.1 eV, or by 0.3 for an early metal's d and 0.7 for a metal's p."}, "notes": ["Our DFT code projects the states on free atoms' orbitals, made orthogonal by Löwdin's method, and our own script averages over energy, so counts and shares are approximate.", "A shell's centre is the mean energy of the middle 80% of its filled states, over all its element's atoms, and its marks are the means around their 10% and 90% points. Its count includes its share of the bonds, so a formally empty shell has one too.", "Energies are from the Fermi level, and states are counted down to −12 eV, or −17 for Sn 5s and Sn 5p. A shell may have gaps between its marks, so its centre is a mean and needn't be a level. Weight in a distant band can pull a mark far out, and the centre too.", "Densities of states are of both spins, and are converged to about 5%, except beside narrow peaks and in dips. Those at the Fermi level are averaged over about 0.1 eV, so beside a steep edge they take in its tail.", "The rest of the states lies in shells that aren't named, such as most elements' outer s, or in no orbital, as between the atoms. Most metals' empty p shells aren't projected on, so their neighbours' counts and shares take in part of that weight.", "These states are calculated without spin–orbit coupling, which would split Sn 5p.", "The remaining notes are on the crystal's structure and ground state.", "The magnetic orders were compared without spin–orbit coupling, which is strong on Ru, and can change which is lowest."], "caution": "The crystal's structure or ground state is in some doubt; see the notes after the results.", "structure": {"cell": {"a": 6.583, "c": 4.216}, "sites": [["Mg", "4g", 0.1645, 0.6645, 0], ["Ru", "4h", 0.3694, 0.8694, 0.5], ["Sn", "2b", 0, 0, 0.5]], "relaxed_in": "r²SCAN", "starting_structure": "a calculated one from the Alexandria database"}, "values": {"filled_shells": {"Ru 4d": {"electrons_per_atom": 7.8, "centre_eV": -2.09, "lower_mark_eV": -3.8, "upper_mark_eV": -0.4}, "Sn 5s": {"electrons_per_atom": 1.4, "centre_eV": -8.12, "lower_mark_eV": -9.1, "upper_mark_eV": -4.6}, "Sn 5p": {"electrons_per_atom": 3.0, "centre_eV": -3.41, "lower_mark_eV": -5.1, "upper_mark_eV": -1.5}}, "states_at_the_fermi_level_per_eV_per_atom": 0.56, "mean_states_per_eV_per_atom_in_ranges_from_the_fermi_level": {"−1.5 to 0 eV": 0.81, "−0.3 to 0 eV": 0.83, "0 to 0.3 eV": 0.47, "0 to 1.5 eV": 0.42}, "shares_at_the_fermi_level_percent": {"Ru 4d": 85, "Sn 5p": 3, "the rest": 12}, "states_at_the_fermi_level_per_eV_per_atom_of_its_element": {"Ru 4d": 1.19, "Sn 5s": 0.006, "Sn 5p": 0.09}}, "ground_state": {"method": "r²SCAN", "program": "our DFT code", "energy_above_hull_meV_per_atom": 86, "magnetic_order": "ferromagnetic", "kind_of_order_is_decided_in_this_method": false}, "notes_on_the_results": {"notes": ["Within 1.5 eV of the Fermi level the density of states, per eV and atom and averaged over about 0.1 eV, is highest (1.09) at −0.40 eV. Within 1.5 eV of the Fermi level it is lowest (0.22) at +0.50 eV.", "The remaining notes are on the crystal's structure and ground state.", "The magnetic order is undecided, since the lowest states are too close to rank with confidence. DFT often gives a metal weak moments that the real one lacks, so this one's may not be real."]}, "run_times": {"this_property": ["Our DFT code, r²SCAN single point with density of states (10 atoms, 324 k-points, 1,600-point k-mesh for the density of states, spin-polarised): 48 s on 16 vCPUs (Intel Xeon)."]}}